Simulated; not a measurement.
{"formula": "La2IrPdP2", "space_group": "P-6m2", "property": "electric field gradients and quadrupole couplings", "method": {"name": "r²SCAN", "program": "dft", "known_error": "These runs use's own PAW data, which differ from the ground state's."}, "notes": ["The gradients are for atoms at rest. Vzz is the tensor's principal value of largest size. A coupling is the size of eQVzz/h, for the isotope's tabulated quadrupole moment Q (Stone, IAEA, INDC(NDS)-0833, 2021). A site's number counts its element's sites in the structure's order.", "Spin–orbit coupling is left out, which can move the gradients at and beside Ir. In our tests it moved some heavy elements' by next to nothing, and Bi's in Bi₂Se₃ by over half."], "caution": "Some of these results are doubtful; see the notes after them.", "values": {"sites": {"La": {"Vzz_1e21_V_per_m2": -5.51, "asymmetry": 0.0, "isotope": "139La", "quadrupole_coupling_size_MHz": 27.4, "highest_NQR_line_MHz": 5.88}, "Ir": {"Vzz_1e21_V_per_m2": 36.2, "asymmetry": 0.0, "Vzz_axis": "along c", "isotope": "191Ir", "quadrupole_coupling_size_MHz": 714, "highest_NQR_line_MHz": 357}, "Pd": {"Vzz_1e21_V_per_m2": null}, "P1": {"Vzz_1e21_V_per_m2": -4.06, "asymmetry": 0.0}, "P2": {"Vzz_1e21_V_per_m2": -3.19, "asymmetry": 0.0}}}, "structure": {"cell": {"a": 4.175, "c": 8.342}, "sites": [["La", "2g", 0, 0, 0.2445], ["Ir", "1c", "1/3", "2/3", 0], ["Pd", "1f", "2/3", "1/3", 0.5], ["P", "1d", "1/3", "2/3", 0.5], ["P", "1e", "2/3", "1/3", 0]], "relaxed_in": "r²SCAN", "starting_structure": "a calculated one from the Open Quantum Materials Database"}, "ground_state": {"method": "r²SCAN", "program": "dft", "energy_above_hull_meV_per_atom": 34, "magnetic_order": "none"}, "notes_on_the_results": {"notes": ["In 10²¹ V/m², Vzz comes out as +16.7 (asymmetry 0.00) at Pd. That isn't given as a value, since it's what is left of large parts that cancel, on which our codes have disagreed.", "By Löwdin's projections in the DFT code, Ir's d orbitals hold 8.13 electrons, and dxy + dx²−y² − (dxz + dyz)/2 − dz² is −0.18, with z along the axis of Vzz. These counts move charge from anions to cations, so they compare only between sites with like neighbours, and to about 0.03 electron. A positive imbalance makes Vzz more positive, but uneven p orbitals, which aren't counted, often outweigh it.", "The gradient at Ir is less sure than the known error says.", "At La, P1 and P2, a coarser mesh of k-points may change the gradient by up to a quarter, or by 0.04 × 10²¹ V/m² where it is small."]}, "run_times": {"this_property": ["r²SCAN single point with electric field gradients (6 atoms, 4,000 k-points): 43 s on 4 vCPUs (Intel Xeon).", "r²SCAN single point with electric field gradients on a coarser k-mesh as a check (6 atoms, 1,800 k-points): 52 s on 4 vCPUs (Intel Xeon).", "r²SCAN single point (6 atoms, 864 k-points): 22 s on 4 vCPUs (AMD EPYC).", "Together these used 7.8 vCPU-minutes."]}}